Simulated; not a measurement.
{"formula": "C8H8Br2N2O3", "space_group": "Cc", "property": "spin–orbit splittings at the band edges", "method": {"name": "r²SCAN with spin–orbit coupling", "program": "dft", "known_error": "In our tests on 11 semiconductors with no atom heavier than tellurium, r²SCAN's split-off energies were typically 5% under the measured ones (in Carrier and Wei, arXiv:cond-mat/0403409), while its gaps are usually too narrow, and its spin splittings have had only one test against measurement (Sakano et al., arXiv:1205.3005)."}, "notes": ["The bands, and so the gap, were made self-consistent with spin–orbit coupling, with no atom moved.", "Coordinates of k are in the reciprocal axes of the conventional cell.", "The remaining notes are on the crystal's structure and ground state.", "In a crystal of molecules, the gap in r²SCAN+rVV10 was typically 35 to 45% narrower than by G₀W₀ in our tests."], "values": {"r²SCAN_gap_without_the_coupling_eV": 2.69, "r²SCAN_gap_with_the_coupling_eV": 2.66, "valence_top_at": "near k = (0.5, 0.33, 0.08)", "conduction_bottom_at": "zone-boundary point k = (0.5, 0.5, −0.5)", "valence_spin_splitting_meV": 21, "valence_spin_splitting_coefficient_α_eV_Å": 0.17, "conduction_spin_splitting_meV": 0, "conduction_spin_splitting_coefficient_α_eV_Å": "under 0.05"}, "structure": {"cell": {"a": 6.517, "b": 15.88, "c": 9.658, "beta": 92.55}, "sites": [["C", "4a", 0, 0.0317, 0], ["C", "4a", 0.0797, 0.1489, 0.1498], ["C", "4a", 0.1235, 0.194, 0.9117], ["C", "4a", 0.1845, 0.2807, 0.8939], ["C", "4a", 0.231, 0.0552, 0.9938], ["C", "4a", 0.2375, 0.1476, 0.0365], ["C", "4a", 0.3943, 0.3195, 0.4434], ["C", "4a", 0.4024, 0.3861, 0.5568], ["H", "4a", 0.0485, 0.2111, 0.1911], ["H", "4a", 0.1215, 0.1064, 0.235], ["H", "4a", 0.1532, 0.162, 0.814], ["H", "4a", 0.2882, 0.0425, 0.8919], ["H", "4a", 0.2555, 0.3965, 0.603], ["H", "4a", 0.3421, 0.4566, 0.8741], ["H", "4a", 0.3894, 0.1731, 0.0611], ["H", "4a", 0.4764, 0.4819, 0.0759], ["O", "4a", 0.0868, 0.3653, 0.3345], ["O", "4a", 0.3327, 0.3317, 0.2015], ["O", "4a", 0.4216, 0.4915, 0.3675], ["N", "4a", 0.2372, 0.3491, 0.8774], ["N", "4a", 0.261, 0.3421, 0.3144], ["Br", "4a", 0.2629, 0.2166, 0.5087], ["Br", "4a", 0.4072, 0.0129, 0.6202]], "relaxed_in": "r²SCAN+rVV10", "starting_structure": "a measured one from the Crystallography Open Database"}, "ground_state": {"method": "r²SCAN+rVV10", "program": "dft", "energy_above_hull_meV_per_atom": 472, "magnetic_order": "none"}, "notes_on_the_results": {"notes": ["Without the coupling, neither edge is a threefold level that lies clear of the other bands, so no split-off energy is given.", "Spins at the valence edge: the band's two branches lie 21 meV apart. The edge lies 0.085 Å⁻¹ from the zone-boundary point k = (0.5, 0.5, 0), where time reversal makes them meet, and 4.1 meV higher than the band there. Near that point they part by 2αk, with a linear coefficient α of 0.17 eV Å roughly along [3 −3 1] and next to nothing across it. The spins keep mostly to one axis, along [2 −1 3]. Their component along it makes up 99% of their squared length, with each direction of k weighted by its splitting squared. The points that are equivalent to it, or nearly, have other axes, and over them all the share is 78%. Rashba's pattern makes up 24% of the spins' squared length, with the same weights.", "Spins at the conduction edge: the band's two branches lie within 1 meV of each other. Near the zone-boundary point k = (0.5, 0.5, −0.5) they have no splitting that is linear in k, or one with a coefficient under 0.05 eV Å. The fit gives about 0.010, which is too small to be resolved here."]}, "run_times": {"this_property": ["r²SCAN single point, 2 runs (46 atoms): 9 s (24 k-points) and 16 s (80 k-points) on 16 vCPUs (AMD EPYC).", "r²SCAN single point with band energies, 3 runs (46 atoms, 24 k-points): from 9 s (bands at 15 k-points) to 21 s (bands at 67 k-points) on 16 vCPUs (AMD EPYC), summing to 50 s.", "r²SCAN+SOC single point with band energies (46 atoms, 24 k-points, with a search for the band edges over many further k-points): 94 s on 16 vCPUs (AMD EPYC).", "Together these used 45 vCPU-minutes."]}}